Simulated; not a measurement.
{"formula": "Rb4Ce3USe8", "space_group": "R-3m", "property": "band gap", "method": {"name": "HSE06, without phonons or spin–orbit coupling", "program": "dft", "known_error": "We have no test on such magnets, and in our tests on four magnetic dioxides of actinides HSE06 missed the measured gap by 0.3 eV on average."}, "notes": ["Whether the gap is direct is left open, since the calculated cell is nearly 4 copies of a smaller one, whose bands it folds together.", "Spin–orbit coupling, which is left out, splits a partly filled f shell, and may change this gap markedly.", "The remaining notes are on the crystal's structure and ground state.", "r²SCAN leaves the 4f electron of trivalent Ce at the Fermi level, which can make an insulator a metal. A partly filled 4f shell has several states in r²SCAN, and a calculation can end in one that is up to 0.1 eV per atom above the lowest.", "A partly filled 5f shell has several states in r²SCAN, and a calculation can end in one that is up to 0.1 eV per atom above the lowest, with another gap and another ranking of the magnetic orders.", "The ground state's moments on uranium are the spins alone, without the orbital moments that spin–orbit coupling brings. The real moments on uranium, and their order, may be quite different, or they may vanish.", "r²SCAN puts the filled 5f levels of uranium too high and the empty ones too low, so the real gap may be much wider than r²SCAN's.", "r²SCAN+rVV10 can choose the wrong magnetic order, or give one to a crystal that really has none."], "caution": "The crystal's structure or ground state is in some doubt; see the notes after the results.", "values": {"band_gap_eV": 1.2, "gap_type": null, "least_direct_gap_eV": null, "band_gap_with_spin_orbit_eV": null}, "structure": {"cell": {"a": 8.764, "c": 23.647}, "sites": [["Rb", "3a", 0, 0, 0], ["Rb", "9e", 0.5, 0, 0], ["Ce", "9d", 0.5, 0, 0.5], ["U", "3b", 0, 0, 0.5], ["Se", "6c", 0, 0, 0.2345], ["Se", "18h", 0.1655, 0.8345, 0.5676]], "relaxed_in": "r²SCAN+rVV10", "starting_structure": "a calculated one from the Alexandria database"}, "ground_state": {"method": "r²SCAN+rVV10", "program": "dft", "energy_above_hull_meV_per_atom": 0, "band_gap_eV": 0.43, "band_gap_with_spin_orbit_eV": 0.33, "magnetic_order": "ferromagnetic", "kind_of_order_is_decided_in_this_method": false}, "notes_on_the_results": {"notes": ["HSE06 with spin–orbit coupling isn't set up here for magnets. The change that the coupling makes in r²SCAN+rVV10 would leave a gap of 1.10 eV, but what it does to this partly filled shell there needn't hold in HSE06.", "The remaining notes are on the crystal's structure and ground state.", "The magnetic order is undecided, since the lowest states are too close to rank with confidence.", "The gap depends on the order: in r²SCAN+rVV10 and on the same k-points, another state, with opposed spins and no net moment, has a gap that is 0.09 eV wider."]}, "run_times": {"this_property": ["HSE06 single point with band energies (16 atoms, 16 k-points, bands at 2 k-points, spin-polarised): 13 min on 16 vCPUs (Intel Xeon).", "HSE06 single point with band energies (16 atoms, 16 k-points, bands at 2 k-points, spin-polarised): 8.9 min on 32 vCPUs (Intel Xeon).", "PBEsol+U single point, 2 runs (16 atoms, 9 k-points, spin-polarised): 47 s to 5.7 min each on 4 vCPUs (Intel Xeon).", "PBEsol+U search for the lowest filling of the orbitals (16 atoms, 9 k-points, spin-polarised, light settings): 9.5 min on 4 vCPUs (Intel Xeon).", "Together these used 9.3 vCPU-hours."]}}